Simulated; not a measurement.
{"formula": "CdCO3", "space_group": "R-3c", "property": "relaxed structure and ground state", "method": {"name": "HSEsol", "program": "dft", "in_general": "The crystal is relaxed with density functional theory in a plane-wave PAW code, using HSEsol, a hybrid of PBEsol with a quarter of exact exchange at short range, with spin. DFT starts from a learned potential's guess (PET-MAD or PET-OMat) where that lies near the starting structure, and from the starting structure too where the guess goes far. A few collinear magnetic orders are tried wherever a moment survives, and the relaxation keeps the starting symmetry unless such an order lowers it. All this is at 0 K, for perfectly ordered crystals, without zero-point energy, spin–orbit coupling, a Hubbard U or long-range dispersion forces. Here r²SCAN relaxes each crystal first and searches its magnetic orders. HSEsol then relaxes it again on a coarser k-mesh, and its energy is corrected to the usual mesh by the change that r²SCAN shows between the two. In HSE06, where we tested it, that leaves an error of about 2 meV per atom in an insulator, and up to 20 in a metal. Where both functionals give a crystal no moments and a gap of over 0.15 eV, and r²SCAN shows that the coarser mesh displaces its structure, that is corrected in the same way.", "caveats": ["HSEsol keeps HSE06's screening length, which HSE06's authors chose partly by its agreement with 13 solids' measured band gaps, and this crystal may have been among them."]}, "values": {"volume_Å3_per_atom": 11.21, "density_g_per_cm3": 5.11, "formation_energy_eV_per_atom": -1.474, "band_gap_eV": 4.76, "least_direct_gap_eV": 5.64, "magnetic_order": "none"}, "structure": {"cell": {"a": 4.901, "c": 16.173}, "sites": [["Cd", "6b", 0, 0, 0], ["C", "6a", 0, 0, 0.25], ["O", "18e", 0.2604, 0, 0.25]], "relaxed_in": "HSEsol", "starting_structure": "a measured one from the Crystallography Open Database", "before_relaxation": {"space_group": "R-3c", "cell": {"a": 4.92, "c": 16.298}, "sites": [["Cd", "6b", 0, 0, 0], ["C", "6a", 0, 0, 0.25], ["O", "18e", 0.2614, 0, 0.25]]}}, "measured": ["Measured at an unlisted temperature: a = 4.920 Å and c = 16.298 Å (American Mineralogist 46, 1283, 1961; COD 9000100). The relaxed volume is 1.5% smaller. In the measured cell, the relaxed fractional coordinates put every atom within 0.01 Å of its measured place."], "notes_on_the_results": {"notes": ["Relaxed CdCO₃: space group R-3c, 10 atoms in the primitive cell, 11.21 Å³ per atom, 5.11 g/cm³", "Neighbours: Cd has 6 O at 2.28 Å [CdO₆ octahedron]. C has 3 O at 1.28 Å. O has 1 C at 1.28 Å and 2 Cd at 2.28 Å. The shortest Cd–Cd distance is 3.91 Å.", "Formation energy: −1.474 eV per atom, from hcp Cd (space group P6_3/mmc), graphite (space group P6_3/mmc) and O₂ molecules.", "Magnetism: no moments.", "r²SCAN had relaxed the crystal to 11.50 Å³ per atom.", "Band gap (HSEsol): 4.76 eV, indirect, from the zone-boundary point k = (0, 0.5, 1) to Γ. The least direct gap is 5.64 eV, at Γ. On this structure r²SCAN's gap is 3.61 eV, and its least direct gap is 4.54 eV. Here k is in the reciprocal axes of the conventional cell."]}, "run_times": {"this_calculation": ["r²SCAN single point, 4 runs (10 atoms): from 3 s (25 k-points) to 12 s (108 k-points, spin-polarised) on 4 vCPUs (AMD EPYC), summing to 27 s.", "r²SCAN relaxation (10 atoms, 108 k-points, 5 steps): 13 s on 4 vCPUs (AMD EPYC).", "HSEsol relaxation (10 atoms, 25 k-points, 4 steps): 16 s on 16 vCPUs (AMD EPYC).", "r²SCAN single point with band energies, 3 runs (10 atoms, 108 k-points): from 4 s (bands at 20 k-points) to 7 s (bands at 90 k-points) on 4 vCPUs (AMD EPYC), summing to 16 s.", "HSEsol single point (10 atoms, 4×4×4 k-mesh): 6 s on 16 vCPUs (AMD EPYC).", "Together these used 9.6 vCPU-minutes."]}}